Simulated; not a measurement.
{"formula": "TlErGeBr6", "space_group": "P312", "property": "relaxed structure and formation energy", "method": {"name": "r²SCAN+rVV10", "program": "our DFT code"}, "notes": ["A learned potential took the relaxation's first steps, and DFT finished it. No distortion of lower symmetry was looked for, except any that an order of spins or orbitals brings, so the crystal may be unstable against one.", "The values with spin–orbit coupling rest on a further run, with no atom moved. All the others leave it out. In our tests on six compounds, our DFT code and VASP differed by 0.01 eV per atom on average in the coupling's effect on the formation energy.", "The hull is built from a list of measured and predicted phases of these elements, in the same method. Most of those were relaxed by a learned potential and then loosely by DFT, which in a few left the potential's cell as it was.", "Our list of phases has no other structure of this formula, so none was compared.", "Er is calculated as trivalent, with its 4f electrons held in the core, so their moment and levels are left out. Its PAW file is pslibrary's, regenerated with an added f projector that was set by agreement with VASP.", "Holding 4f in the core leaves false steps in formation energy from one lanthanide to the next. The energy above the hull mostly cancels these steps. A frozen 4f shell overstates the lanthanides' contraction. In our r²SCAN tests against measured cells, insulators' volumes were typically 2% too large with Pr or Nd and 1 to 2% too small with Dy to Tm, against 0.5% too large with Y, La or Lu.", "The gap in r²SCAN+rVV10 is usually too narrow, but the 4f levels that are left out, above all Pr's and Tb's, can really lie inside a wide gap, and make the real one narrower still.", "With spin–orbit coupling a gap in r²SCAN+rVV10 is usually too narrow, so it needn't be nearer the real one than the gap without.", "Its values with spin–orbit coupling are our DFT code's without it, plus the changes that VASP finds in r²SCAN, since our DFT code can't add it with our PAW files that hold 4f electrons in the core."], "structure": {"cell": {"a": 7.195, "c": 6.894}, "sites": [["Tl", "1a", 0, 0, 0], ["Er", "1d", "1/3", "2/3", 0.5], ["Ge", "1f", "2/3", "1/3", 0.5], ["Br", "6l", 0.0031, 0.3741, 0.2674]], "relaxed_in": "r²SCAN+rVV10", "before_relaxation": {"source": "a calculated one from the Alexandria database", "space_group": "P312", "cell": {"a": 7.288, "c": 7.29}, "sites": [["Tl", "1a", 0, 0, 0], ["Er", "1d", "1/3", "2/3", 0.5], ["Ge", "1f", "2/3", "1/3", 0.5], ["Br", "6l", 0.0042, 0.3712, 0.2799]]}}, "values": {"formation_energy_eV_per_atom": -1.333, "energy_above_hull_meV_per_atom": 28, "band_gap_eV": 3.46, "gap_is_direct": false, "least_direct_gap_eV": 3.68, "density_g_per_cm3": 4.96, "volume_Å3_per_atom": 34.34, "magnetic_order_without_4f_moments": "none", "formation_energy_with_spin_orbit_eV_per_atom": -1.312, "band_gap_with_spin_orbit_eV": 3.28, "least_direct_gap_with_spin_orbit_eV": 3.45, "dimensions_of_bonding": 3, "is_polar": false, "nearest_neighbours_Å": {"Er–Br": 2.77, "Ge–Br": 2.79, "Tl–Br": 3.25}, "neighbours": {"Tl": "6 Br at 3.25 Å [TlBr₆ octahedron]", "Er": "6 Br at 2.77 Å [ErBr₆ octahedron, angles 84 to 98°]", "Ge": "6 Br at 2.79 Å [GeBr₆ octahedron, angles 83 to 98°]", "Br": "1 Er at 2.77 Å, 1 Ge at 2.79 Å and 1 Tl at 3.25 Å"}, "lowest_mixture_of_other_formulas": [{"formula": "TlGeBr3", "space_group": "P2_12_12_1", "share_of_atoms": 0.556, "formation_energy_eV_per_atom": -0.75, "structure_is_by_analogy": true}, {"formula": "ErBr3", "space_group": "C2/m", "share_of_atoms": 0.444, "formation_energy_eV_per_atom": -2.126, "structure_is_by_analogy": true}], "energy_above_that_mixture_meV_per_atom": 28}, "notes_on_the_results": {"notes": ["Through its 6 Br, Tl shares corners with 6 Er and 6 Ge. Through its 6 Br, Er shares edges with 3 Ge, and corners with 6 Tl. Through its 6 Br, Ge shares edges with 3 Er, and corners with 6 Tl.", "The formation energy is relative to hcp Tl, hcp Er (taken without spin, though weak 5d moments would lower that metal by about 20 meV per atom in r²SCAN with 4f frozen), diamond Ge and solid Br₂.", "No moments survive from a start with parallel spins.", "The band gap is indirect, from Γ to a point near k = (0.53, −0.26, 0.14). The least direct gap lies at a point near k = (0.65, −0.32, 0.12). Here k is in the reciprocal axes of the conventional cell.", "In VASP's r²SCAN, the gap with spin–orbit coupling is 3.32 eV, against 3.49 eV without it. Its band edges weren't searched for again with spin–orbit coupling, so its gap with that may be too wide."], "on_the_method": {"known_error": "On compounds with a large volume per atom in our tests, it missed measured formation enthalpies by 0.06 eV per atom and volumes by 1.7% on average. Its competing phases and elements may have used any of our builds. Put on one zero, their energies agreed within 0.13 meV per atom in nine of ten, but about one magnetic run in fifty ended in another state."}}, "run_times": {"relaxation_and_ground_state": ["The learned potential PET-OMat, first guess at the structure, which DFT may not use (9 atoms): 8 s on 4 vCPUs (AMD EPYC).", "Our DFT code, r²SCAN+rVV10 single point (9 atoms, 4×4×4 k-mesh, spin-polarised): 28 s on 4 vCPUs (Intel Xeon).", "Our DFT code, r²SCAN+rVV10 relaxation, 2 runs (9 atoms): 8 s (150 k-points, 2 steps) and 20 s (4×4×4 k-mesh, 7 steps) on 16 vCPUs (Intel Xeon).", "Our DFT code, r²SCAN+rVV10 single point with band energies, 4 runs (9 atoms, 4×4×4 k-mesh): from 12 s (bands at 10 k-points) to 38 s (bands at 35 k-points) on 4 vCPUs (Intel Xeon), summing to 84 s."]}}